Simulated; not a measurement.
{"formula": "Gd", "space_group": "P6_3/mmc", "property": "the elastic constants, and the bulk, shear and Young's moduli", "method": {"name": "small strains, starting from the crystal as relaxed in PBE+D3", "program": "our DFT code", "run_in": "PBE+D3", "as_run": ["Our DFT code strained the relaxed crystal, in PBE+D3."], "in_general": "The cell is strained slightly along each independent direction, its atoms are relaxed, and the elastic constants are read from the stresses, in the ground state's own method and magnetic order. The moduli are Hill's means for a dense polycrystal at 0 K. They say how a perfect crystal gives at first, and nothing of when it yields or breaks. Our DFT code, VASP or ABINIT gives the forces and stresses, and our own scripts fit the constants to them. Outside our DFT code they also relax the atoms, and they correct VASP's stress for its cutoff."}, "notes": ["Our DFT code strained the relaxed crystal, in PBE+D3."], "values": {"bulk_modulus_in_GPa": 37, "shear_modulus_in_GPa": 24, "Young's_modulus_in_GPa": 60}, "structure": {"cell": {"a": 3.54, "c": 5.666}, "sites": [["Gd", "2c", "1/3", "2/3", 0.25]], "relaxed_in": "PBE+D3", "starting_structure": "a measured one from the Crystallography Open Database"}, "notes_on_the_results": {"notes": ["Elastic constants in GPa (atoms relaxed under strains of about 2%, x along a and y in the plane of a and b): C₁₁ = 74.3, C₁₂ = 24.8, C₁₃ = 15.3, C₃₃ = 75.8, C₄₄ = 20.8.", "A polycrystal, by Hill's mean: bulk modulus 37.2 GPa, shear modulus 24.3 GPa, Young's modulus 59.8 GPa, Poisson's ratio 0.23."]}, "run_times": {"this_calculation": ["Our DFT code, PBE+D3 relaxation in a fixed cell for the elastic constants, 5 runs (2 atoms, 7,935 k-points, spin-polarised): from 14 s (1 step) to 4.7 min (3 steps) on 16 vCPUs, summing to 9.8 min."]}}